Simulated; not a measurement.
{"material": "A free film of monoclinic (P2₁/c) Hf0.5Zr0.5O2 with (110) faces, 8 layers of cations thick, at its crystal's own lattice, with 1 × (O replaced by NH) on each face of the cell", "series": ["A free film of monoclinic (P2₁/c) Hf0.5Zr0.5O2 with (110) faces, 8 layers of cations thick, at its crystal's own lattice, with both faces ended alike. What changes is the ending.", "A free film of a compound in the phase monoclinic (P2₁/c) with (110) faces, 8 layers of cations thick, at its crystal's own lattice, with 1 × (O replaced by NH) on each face of the cell. What changes is the compound.", "A free film of Hf0.5Zr0.5O2 with faces that come from the fluorite cube's {110}, 8 layers of cations thick, at its crystal's own lattice, with 1 × (O replaced by NH) on each face of the cell. What changes is the phase and its face.", "A free film of monoclinic (P2₁/c) Hf0.5Zr0.5O2 with (110) faces, 8 layers of cations thick, at its crystal's own lattice, with n × (O replaced by NH) on each face of the cell. What changes is the number n."], "method": "Plane-wave PAW DFT in VASP 6.6.1, with static nuclei and a 600 eV cutoff, on a neutral periodic film of Zr8Hf8O30N2H2 with 14 Å of vacuum and a dipole correction. It was cut from the crystal's r²SCAN+rVV10 structure (indexed on a cell of 5.109, 5.208 and 5.269 Å at 90.0°, 99.2° and 90.0°), with a face of 5.269 × 7.295 Å at 96.4°. Hf and Zr fill alternate planes, which cross the film. Energies are on a 2×1 k-mesh that is shifted off Γ. Levels are on a 2×2 one with Γ, which can miss a band's edge, and so are HSE06's energies, as differences from r²SCAN+rVV10's. One-shot HSE06 is HSE06's energy and levels on r²SCAN+rVV10's orbitals, without self-consistency. There is no vibrational energy, substrate or electrode. The learned potential PET-MAD, with an electrostatic term of ours, relaxed 858 arrangements of a face on 1 cut of the crystal, with the inside held, and then 48 whole films. With its steps, r²SCAN+rVV10 relaxed 3 structures, and this is the lowest that keeps the phase. The others ended +0.14 and +0.16 eV from it. No larger cell was searched, and no other phase unless the film fell into it. Every atom was free, with no symmetry. The other functionals' values are single points on that structure and on its crystal's. By our own marks, a film keeps its phase if at most a twentieth of its middle layers' bonds break, as few are new, and as vectors they lie within 0.42 Å of the crystal's on average. A bond that moves by over 1.2 Å counts as broken.", "known_errors": ["We have no measured energy for this sort of ending.", "The crystals' ionisation energies in HSE06, one-shot or self-consistent, against 9 from photoemission on oxides and GaN: 7% off on average (our mark is 10%), and 3 are too large in size; the changes between them are 71% off (mark 50%), and 24 of 27 go the right way. This missed our marks.", "A search with twice the effort, from another seed, found a lower form, by over 0.02 J/m², in 3 of 34 films with an ending or moved ions that keep their phase. The largest gain was 0.09 J/m², or 8% of their mean surface energy.", "The records give the forms so found, but a film with no such start may have missed as much.", "With hydrogen on the faces, the levels depend on which of several nearly tied arrangements is lowest. In 33 of our first 94 watered films with several forms, those within 0.1 eV of each other differed by over 0.5 eV in the vacuum's step, and by up to 1.9 eV, or 30% of an ionisation energy.", "In PBEsol, Quantum ESPRESSO's energies for each area differ from VASP's by 1.1% on average, in 82 of our bare films.", "On average over the 306 of our bare Hf0.5Zr0.5O2 films that had both, one-shot HSE06 differs from self-consistent HSE06 by 0.2% in the energy for each area, +0.05 eV (+0.6%) in the ionisation energy and +0.13 eV (+2.4%) in the gap."], "thickness_at_the_crystal's_density_nm": 1.45, "r²SCAN+rVV10_phase": "Of the 78 bonds that its middle has as cut, it has broken 0, and it has made 0 new. As vectors they lie 0.09 Å from the crystal's. The coordination there is 6.7. So it keeps its phase.", "energies": {"about": "The film's energy over that of its crystal and the gases, for the area of its two faces, so it's their mean. The cell takes up 2 NH3 and gives off 2 H2O, as free molecules at 0 K.", "surface_energy_J_per_m2": {"r²SCAN+rVV10": 2.297, "r²SCAN": 2.082, "PBEsol": 1.905, "LDA": 2.087, "one-shot HSE06": 1.914, "HSE06": 1.91, "spread_as_percent_of_the_main_value": 17}, "the_compound's_usual_phase": "monoclinic (P2₁/c)", "the_film's_energy_over_that_phase's_crystal_and_the_gases_meV_per_cation": {"r²SCAN+rVV10": 684.9, "r²SCAN": 620.8, "PBEsol": 567.9, "LDA": 622.2, "one-shot HSE06": 570.4, "HSE06": 569.2}, "its_own_crystal's_part_of_that_meV_per_cation": {"r²SCAN+rVV10": 0.4, "r²SCAN": 0.3, "PBEsol": 0.1, "LDA": 0.3, "one-shot HSE06": 0.1, "HSE06": 0.1}, "coverage": "2.62 × (O replaced by NH) per nm²", "energy_of_the_change_from_the_bare_film_eV": {"for": "each (O replaced by NH)", "r²SCAN+rVV10": 1.174, "r²SCAN": 1.208, "PBEsol": 1.084, "LDA": 1.068, "one-shot HSE06": 1.122, "HSE06": 1.122, "methods_agree_on_the_sign": "yes"}}, "r²SCAN+rVV10_stress": {"about": "The film's stress beyond its crystal's, as the mean of its two faces. It's positive where a face would shrink, and x is along the cell's first axis.", "surface_stress_N_per_m": {"xx": -3.14, "yy": 1.48, "xy": 0.05}}, "levels_eV": {"the_top's_vacuum_over_the_bottom's": {"r²SCAN+rVV10": -0.05, "r²SCAN": -0.05, "PBEsol": -0.05, "LDA": -0.03, "HSE06": -0.04}, "about_the_edges": "Against the vacuum beside each face. The film's own edges are its last filled and first empty levels, wherever in the film they lie. The crystal's edges are those of the bulk, placed by the mean potential at the middle layers' cations, so they leave out surface states and confinement.", "the_film's_own_edges": {"r²SCAN+rVV10": {"top": {"ionisation_energy": 5.39, "electron_affinity": 1.52}, "bottom": {"ionisation_energy": 5.44, "electron_affinity": 1.57}, "gap": 3.87}, "one-shot HSE06": {"top": {"ionisation_energy": 6.07, "electron_affinity": 1.19}, "bottom": {"ionisation_energy": 6.12, "electron_affinity": 1.24}, "gap": 4.88}, "HSE06": {"top": {"ionisation_energy": 6.02, "electron_affinity": 1.26}, "bottom": {"ionisation_energy": 6.05, "electron_affinity": 1.3}, "gap": 4.76}}, "the_crystal's_edges": {"r²SCAN+rVV10": {"top": {"ionisation_energy": 5.84, "electron_affinity": 1.51}, "bottom": {"ionisation_energy": 5.89, "electron_affinity": 1.56}, "gap": 4.32}, "one-shot HSE06": {"top": {"ionisation_energy": 6.57, "electron_affinity": 1.06}, "bottom": {"ionisation_energy": 6.62, "electron_affinity": 1.11}, "gap": 5.5}, "HSE06": {"top": {"ionisation_energy": 6.49, "electron_affinity": 1.08}, "bottom": {"ionisation_energy": 6.53, "electron_affinity": 1.12}, "gap": 5.41}}, "change_in_the_crystal's_ionisation_energy_from_the_bare_film_as_the_faces'_mean": {"r²SCAN+rVV10": -0.27, "one-shot HSE06": -0.27, "HSE06": -0.28, "methods_agree_on_the_sign": "yes"}}, "r²SCAN+rVV10_structure": {"about": "Coordinations are Hoppe's effective ones, with their weighted bond lengths. An anion's charge is Bader's, with its hydrogens'. A face's anions are those down to 1.2 Å under its outer layer of cations.", "space_group_within_0.05_A": "P1", "its_cut_leaves_two_like_faces": true, "the_crystal": {"coordination": 6.7, "bond_A": 2.134, "bader_charge_e": 2.66, "anions": ["4 O on 3 cations at 2.09 Å, -1.31 e", "4 O on 4 cations at 2.20 Å, -1.36 e"]}, "layers_of_cations_from_the_top": {"coordination": [5.3, 6.5, 6.7, 6.7, 6.7, 6.7, 6.5, 5.3], "bond_A": [2.083, 2.135, 2.127, 2.131, 2.131, 2.127, 2.134, 2.083], "bader_charge_e": [2.56, 2.62, 2.66, 2.66, 2.66, 2.66, 2.62, 2.56]}, "spacings_between_them_A": [1.289, 2.25, 1.44, 2.168, 1.442, 2.25, 1.284], "their_changes_from_the_crystal's_percent": [-14.8, 6.6, -4.8, 2.7, -4.7, 6.6, -15.1], "each_face's_anions_and_any_foreign_ones_inside": {"top": ["1 NH on 3 cations at 2.22 Å, -1.20 e", "1 O on 2 cations at 1.99 Å, -1.25 e", "3 O on 3 cations at 2.10 Å, -1.32 e"], "bottom": ["1 NH on 3 cations at 2.22 Å, -1.20 e", "1 O on 2 cations at 1.98 Å, -1.26 e", "3 O on 3 cations at 2.10 Å, -1.32 e"]}, "cell_A": [[5.269, 0.0, 0.0], [-0.817, 7.249, 0.0], [0.0, 0.0, 28.8]], "fractional_positions": {"H": "0.5139 0.5376 0.7563; 0.5243 0.2678 0.2437", "N": "0.3829 0.5147 0.7305; 0.6593 0.2880 0.2690", "O": "0.8989 0.5317 0.7217; 0.4996 0.9283 0.7207; 0.0207 0.0163 0.7138; 0.7609 0.2562 0.6729; 0.2713 0.3306 0.6547; 0.8999 0.7447 0.6517; 0.3924 0.7308 0.6483; 0.4736 0.0356 0.6021; 0.9781 0.0495 0.5990; 0.6133 0.4439 0.5962; 0.1273 0.5287 0.5753; 0.8313 0.7683 0.5504; 0.3452 0.8553 0.5292; 0.9833 0.2462 0.5247; 0.4853 0.2532 0.5231; 0.5567 0.5548 0.4756; 0.0581 0.5620 0.4738; 0.7008 0.9552 0.4708; 0.2147 0.0449 0.4490; 0.9224 0.2854 0.4230; 0.4353 0.3651 0.4037; 0.0629 0.7595 0.3998; 0.5672 0.7718 0.3969; 0.6490 0.0768 0.3507; 0.1431 0.0627 0.3472; 0.7697 0.4851 0.3443; 0.2775 0.5551 0.3266; 0.0367 0.8011 0.2854; 0.5570 0.8692 0.2797; 0.1401 0.2778 0.2774", "Hf": "0.0861 0.2984 0.7122; 0.6229 0.5066 0.6678; 0.1664 0.8064 0.5909; 0.7034 0.0184 0.5406; 0.2532 0.3202 0.4652; 0.7843 0.5342 0.4153; 0.3482 0.8330 0.3361; 0.8641 0.0494 0.2921", "Zr": "0.1789 0.7600 0.7081; 0.6946 0.9766 0.6630; 0.2560 0.2766 0.5836; 0.7882 0.4916 0.5339; 0.3368 0.7926 0.4588; 0.8750 0.0047 0.4086; 0.4163 0.3040 0.3315; 0.9534 0.5158 0.2862"}}, "run_times": ["a crystal's r²SCAN+rVV10 relaxation in VASP, with steps from PET-MAD, 2 runs (12 atoms): 255 to 263 s each on 16 vCPUs (AMD EPYC).", "a search of the faces with the learned potential PET-MAD, 5 runs (48 to 50 atoms): 259 to 413 s each on 16 vCPUs (AMD EPYC, Intel Xeon).", "a film's r²SCAN+rVV10 relaxation in VASP, with steps from PET-MAD, 4 runs (48 to 50 atoms): 281 to 519 s each on 16 vCPUs (AMD EPYC, Intel Xeon).", "relaxations with the learned potential PET-MAD, 2 runs (48 to 50 atoms): 23 to 29 s each on 8 vCPUs (AMD EPYC, Intel Xeon).", "a film's single points in VASP, in r²SCAN+rVV10, r²SCAN, PBEsol and the LDA, with Bader's charges by critic2, 2 runs (48 to 50 atoms): 505 to 765 s each on 16 vCPUs (AMD EPYC).", "a film's one-shot HSE06 single point in VASP, after one in r²SCAN+rVV10, 2 runs (48 to 50 atoms): 810 to 1,247 s each on 16 vCPUs (AMD EPYC, Intel Xeon).", "a film's HSE06 single point in VASP, after one in r²SCAN+rVV10, 2 runs (48 to 50 atoms): 5,384 to 8,620 s each on 32 vCPUs (AMD EPYC).", "a crystal's single points in VASP, in r²SCAN+rVV10, r²SCAN, PBEsol and the LDA, with Bader's charges by critic2 (12 atoms): 167 s on 8 vCPUs (AMD EPYC).", "a crystal's one-shot HSE06 single point in VASP, after one in r²SCAN+rVV10, 3 runs (12 atoms): 180 to 282 s each on 8 vCPUs (AMD EPYC).", "a crystal's HSE06 single point in VASP, after one in r²SCAN+rVV10, 3 runs (12 atoms): 856 to 929 s each on 32 vCPUs (AMD EPYC).", "a crystal's single points in VASP, in r²SCAN+rVV10, r²SCAN, PBEsol and the LDA, with Bader's charges by critic2, 2 runs (12 atoms): 261 to 322 s each on 16 vCPUs (AMD EPYC).", "a molecule's r²SCAN+rVV10 relaxation in VASP, and its single points in the other functionals, 2 runs (3 to 4 atoms): 344 to 457 s each on 16 vCPUs (AMD EPYC, Intel Xeon)."]}